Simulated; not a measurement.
{"formula": "Hg2ZnTe3", "space_group": "Cc", "property": "doping limits", "method": {"name": "r²SCAN+rVV10 supercells of the charged native defects, at one k-point, corrected for their size, and set against HSE06's band edges", "program": "VASP 6.6.1, with our DFT code for the band edges and the permittivity, and pydefect 0.10.1 for the correction", "known_error": "Where two crystals' limits differed by 0.75 eV or more, the one with the lower value had reached the higher measured carrier density in 26 of 26 p-type pairs, mostly against three oxides, and 36 of 47 n-type ones, and in wide gaps the limits can be too hopeful by 0.7 eV or more."}, "notes": ["A limit is the Fermi level at which the first of these native defects costs nothing, and says nothing of whether a dopant dissolves or is shallow.", "The remaining notes are on the crystal's structure and ground state.", "With spin–orbit coupling a gap in r²SCAN+rVV10 is usually too narrow, so it needn't be nearer the real one than the gap without."], "caution": "Some of these results are doubtful; see the notes after them.", "values": {"host_band_gap_eV": 0.66, "p_type_limit_above_valence_band_eV": -0.44, "n_type_limit_below_conduction_band_eV": -0.2, "growth_for_these_limits": "the best for each doping"}, "structure": {"cell": {"a": 7.79, "b": 13.539, "c": 7.785, "beta": 109.25}, "sites": [["Hg", "4a", 0, 0.0847, 0], ["Hg", "4a", 0.0037, 0.2551, 0.4996], ["Zn", "4a", 0.0009, 0.42, 0.9984], ["Te", "4a", 0.1163, 0.4261, 0.3588], ["Te", "4a", 0.1212, 0.2603, 0.8824], ["Te", "4a", 0.1428, 0.0846, 0.3833]], "relaxed_in": "r²SCAN+rVV10", "starting_structure": "a calculated one from the Alexandria database"}, "ground_state": {"method": "r²SCAN+rVV10", "program": "our DFT code", "energy_above_hull_meV_per_atom": 5, "magnetic_order": "none"}, "notes_on_the_results": {"notes": ["The limits are from vacancies of Hg, Zn and Te; interstitial Hg, Zn and Te; the antisites Te on Hg, Te on Zn, Hg on Te and Zn on Te. Net charges are in brackets, with any spin. With its electrons paired, each is taken at its usual charges, or, if it has none, at growing charges of both signs, up to one that is too great for it, and beyond 4 only as far as its ions' full charges lead. Unpaired electrons are tried where one of those states has a level for them. A listed state needn't be the defect's stable one anywhere in the gap, and at a high charge may include carriers that the host traps beside it. The supercell has 48 atoms, and its images lie 11.9 Å apart. There, at one mean-value k-point, away from Γ, VASP relaxed 84 defect structures with PBEsol, and then, with r²SCAN+rVV10, each defect's best at each charge that it held. A relaxation stops, often at its first step in the second functional, once it is predicted to gain under 4 meV more in the first or 8 meV in the second, and that gain is counted. One that runs out of steps may have up to 50 meV left. The size correction (after Kumagai and Oba) uses a static permittivity of 16.3 to 16.6 by axis, from our DFT code's perturbation theory with r²SCAN. That functional gives this crystal a direct gap of only 0.23 eV, so the permittivity is a rough one, from a coarse k-mesh that avoids the points of high symmetry.", "Aligned by the mean electrostatic potential, HSE06's valence-band top lies 0.21 eV below r²SCAN+rVV10's, and its conduction-band bottom 0.24 eV above r²SCAN+rVV10's, whose gap is 0.20 eV with the supercell's settings. Spin–orbit coupling is left out, and may narrow that gap by up to a few tenths of an eV. The chemical potentials are bounded by the crystal's competing phases, calculated in our DFT code with r²SCAN+rVV10 at 0 K. Any lower form of its own formula is ignored. These energies put the crystal 5 meV per atom above its competing phases of other formulas, which is within the functional's error, so it is taken as level with them, which narrows the chemical potentials' range or fixes them.", "p-type limit: −0.44 eV, counted from the valence-band top into the gap, and so inside the band. Only with the Fermi level there would interstitial Zn (2+) cost nothing. This is with chemical potentials, counted from the elements at 0 K, of −0.32 eV for Hg, −1.07 eV for Zn and 0.00 eV for Te, in equilibrium with elemental Te, solid HgTe from the Materials Project and solid ZnTe from the Materials Project.", "In that growth, with the Fermi level at the valence-band top, the formation energies, in the order in which the donors would pin it, are 0.89 eV for interstitial Zn (2+), 0.91 eV for interstitial Hg (2+), 1.12 eV for Hg on Te (2+), 1.21 eV for the Te vacancy (2+), 1.21 eV for Te on Zn (2+), 1.29 eV for Te on Hg (2+), 1.28 eV for Te on Zn (+, spin 1/2), 1.33 eV for Te on Hg (+, spin 1/2), 2.81 eV for Zn on Te (2+), 1.67 eV for interstitial Hg (+, spin 1/2), 1.74 eV for Hg on Te (+, spin 1/2) and 3.21 eV for Zn on Te (+, spin 1/2). Interstitial Zn (2+) has 4 Te at 2.70 to 2.83 Å and 1 Zn at 3.25 Å.", "n-type limit: −0.20 eV, counted from the conduction-band bottom into the gap, and so inside the band. Only with the Fermi level there would the Zn vacancy (2−) cost nothing. By HSE06's edges that is too near the edge to tell whether n-type doping is hindered. This is with chemical potentials, counted from the elements at 0 K, of 0.00 eV for Hg, −0.75 eV for Zn and −0.32 eV for Te, in equilibrium with elemental Hg, solid HgTe from the Materials Project and solid ZnTe from the Materials Project.", "In that growth, with the Fermi level at the conduction-band bottom, the formation energies, in the order in which the acceptors would pin it, are 0.40 eV for the Zn vacancy (2−), 0.58 eV for the Hg vacancy (2−), 1.40 eV for the Te vacancy (2−), 2.15 eV for the Te vacancy (3−, spin 1/2), 3.17 eV for Hg on Te (4−), 2.51 eV for Hg on Te (3−, spin 1/2), 1.84 eV for Hg on Te (2−), 4.88 eV for Zn on Te (4−), 3.80 eV for Zn on Te (3−, spin 1/2), 2.64 eV for Zn on Te (2−), 1.80 eV for Hg on Te (−, spin 1/2) and 2.55 eV for Zn on Te (−, spin 1/2). Where a defect costs more at a greater charge, by these energies it never takes that charge with the Fermi level in the gap. For interstitial Te (2−) and a lower form of Zn on Te (4−) there is only a rough estimate from PBEsol, by which each would pin the Fermi level later. Around the Zn vacancy (2−), its 4 nearest Te (at first 2.64 Å away) move about 0.25 Å inwards.", "Te on Hg (4+), Te on Hg (3+), Te on Zn (4+), Te on Zn (3+), Hg on Te (4+), Hg on Te (3+), Zn on Te (4+) and Zn on Te (3+) are left out, since each doesn't hold that charge here, and takes electrons from the valence band or from distant atoms. Interstitial Zn (+) is left out, since it doesn't hold that charge here, and gives electrons to the conduction band or to distant atoms. Whether a defect holds a charge was tested only in PBEsol or r²SCAN, so a state that is left out might be held with the Fermi level between r²SCAN's band edge and HSE06's. The p-type limit lies beyond r²SCAN's own band edge, so such a state could pin the Fermi level sooner.", "The remaining notes are on the crystal's structure and ground state.", "In r²SCAN+rVV10, a gap as narrow as this crystal's is often half the real one, or less."]}, "run_times": {"this_property": ["Our DFT code, r²SCAN single point, 2 runs (12 atoms): 32 s (3×3×3 k-mesh) and 72 s (108 k-points) on 4 vCPUs (Intel Xeon).", "Our DFT code, r²SCAN single point with band energies, 4 runs (12 atoms): from 21 s (60 k-points, bands at 4 k-points) to 75 s (4×4×4 k-mesh, bands at 94 k-points) on 4 vCPUs, summing to 2.6 min.", "Our DFT code, HSE06 single point (12 atoms, 36 k-points): 1.7 min on 16 vCPUs (AMD EPYC).", "Our DFT code, HSE06 single point with band energies (12 atoms, 36 k-points, bands at 5 k-points): 4.6 min on 16 vCPUs (Intel Xeon).", "Our DFT code, r²SCAN DFPT permittivity and Born charges with their ground state (12 atoms, 3×3×3 k-mesh): 14 min on 4 vCPUs (AMD EPYC 9R45).", "Our DFT code, r²SCAN DFPT Γ-point phonons with their ground state (12 atoms, 3×3×3 k-mesh): 3.7 min on one H100 GPU.", "pydefect, finite-size charge corrections, 108 runs: 1 to 3 s each on 4 vCPUs (AMD EPYC), summing to 3.8 min.", "Its runs, timed or not, include those on the perfect crystal, and any on an element, but not those behind its hull of competing phases."]}}